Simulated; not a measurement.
{"formula": "Rb2PtBr4", "space_group": "I4/mmm", "property": "electric field gradients and quadrupole couplings", "method": {"name": "r²SCAN+rVV10", "program": "dft", "known_error": "In our tests on 74 crystals, 83 quadrupole couplings of various elements lay typically 10% from the measured ones, and within 25% four times in five, though small ones can be far off."}, "notes": ["The gradients are for atoms at rest. Vzz is the tensor's principal value of largest size. A coupling is the size of eQVzz/h, for the isotope's tabulated quadrupole moment Q (Stone, IAEA, INDC(NDS)-0833, 2021).", "Spin–orbit coupling is left out, which can move the gradients at and beside Pt. In our tests it moved some heavy elements' by next to nothing, and Bi's in Bi₂Se₃ by over half.", "The remaining notes are on the crystal's structure and ground state.", "In our tests on compounds of Rh, Ir, Pd, Pt or Au with oxygen or a halogen, the gap in r²SCAN+rVV10 was typically 30 to 50% narrower than HSE06's, which may itself be too wide.", "With spin–orbit coupling a gap in r²SCAN+rVV10 is usually too narrow, so it needn't be nearer the real one than the gap without."], "structure": {"cell": {"a": 7.441, "c": 9.056}, "sites": [["Rb", "4d", 0, 0.5, 0.25], ["Pt", "2a", 0, 0, 0], ["Br", "8h", 0.233, 0.233, 0]], "relaxed_in": "r²SCAN+rVV10", "starting_structure": "a calculated one from the Alexandria database"}, "values": {"sites": {"Rb": {"Vzz_1e21_V_per_m2": -1.43, "asymmetry": 0.0, "isotope": "87Rb", "quadrupole_coupling_size_MHz": 4.61, "highest_NQR_line_MHz": 2.3}, "Pt": {"Vzz_1e21_V_per_m2": null}, "Br": {"Vzz_1e21_V_per_m2": 40.5, "asymmetry": 0.16, "Vzz_axis": "at right angles to c (towards a neighbouring Pt)", "isotope": "79Br", "quadrupole_coupling_size_MHz": 302, "highest_NQR_line_MHz": 152}}}, "ground_state": {"method": "r²SCAN+rVV10", "program": "dft", "energy_above_hull_meV_per_atom": 48, "magnetic_order": "none"}, "notes_on_the_results": {"notes": ["In 10²¹ V/m², Vzz comes out as −16.1 (asymmetry 0.00) at Pt. That isn't given as a value, since it's what is left of large parts that cancel, on which our codes have disagreed.", "By Löwdin's projections, Br's p orbital along the axis of Vzz holds 1.59 electrons, and the two across it 1.95 each on average. These counts move charge from anions to cations, so they compare only between sites with like neighbours, and to about 0.03 electron. In our tests such counts followed large changes of a gradient, but not always those of about 10%."]}, "run_times": {"this_property": ["r²SCAN+rVV10 single point with electric field gradients (7 atoms, 144 k-points): 17 s on 4 vCPUs (Intel Xeon).", "r²SCAN+rVV10 single point (7 atoms, 144 k-points): 24 s on 4 vCPUs (Intel Xeon).", "Together these used 2.7 vCPU-minutes."]}}